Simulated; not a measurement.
{"formula": "C18H10F4", "space_group": "P-1", "property": "orbital make-up of the electronic states", "method": {"name": "r²SCAN+rVV10, with Löwdin's projections of the states", "program": "our DFT code", "known_error": "In our tests on 61 crystals, our DFT code and VASP agreed within 0.05 eV on a centre and 1 point on a share nine times in ten, but another choice of orbitals often changes a share by 10 to 60% of itself, and typically moves a centre by 0.1 eV, or by 0.3 for an early metal's d and 0.7 for a metal's p."}, "notes": ["Our DFT code projects the states on free atoms' orbitals, made orthogonal by Löwdin's method, and our own script averages over energy, so counts and shares are approximate.", "A shell's centre is the mean energy of the middle 80% of its filled states, over all its element's atoms, and its marks are the means around their 10% and 90% points. Its count includes its share of the bonds, so a formally empty shell has one too.", "Energies are from the valence-band top, and states are counted down to −12 eV. A shell may have gaps between its marks, so its centre is a mean and needn't be a level. Weight in a distant band can pull a mark far out, and the centre too.", "The shares of the highest filled and the lowest empty state are means over any states that are degenerate with them. Those within 0.3 eV can differ, since a flatter band nearby can outweigh that state.", "The rest of the states lies in shells that aren't named, such as most elements' outer s, or in no orbital, as between the atoms.", "The remaining notes are on the crystal's structure and ground state.", "In a crystal of molecules, the gap in r²SCAN+rVV10 was typically 35 to 45% narrower than by G₀W₀ in our tests."], "caution": "Some of these results are doubtful; see the notes after them.", "values": {"filled_shells": {"C 2p": {"electrons_per_atom": 2.7, "centre_eV": -5.35, "lower_mark_eV": -10.1, "upper_mark_eV": -1.3}, "H 1s": {"electrons_per_atom": 0.7, "centre_eV": -6.42, "lower_mark_eV": -10.4, "upper_mark_eV": -3.5}, "F 2p": {"electrons_per_atom": 5.3, "centre_eV": -6.5, "lower_mark_eV": -9.6, "upper_mark_eV": -3.7}}, "shares_within_0.3_eV_of_the_valence_band_top_percent": {"C 2p": 91, "F 2p": 7, "the rest": 1}, "shares_within_0.3_eV_of_the_conduction_band_bottom_percent": {"C 2p": 93, "F 2p": 2, "H 1s": 1, "the rest": 5}, "shares_of_the_highest_filled_state_percent": {"C 2p": 92, "F 2p": 7, "the rest": 1}, "shares_of_the_lowest_empty_state_percent": {"C 2p": 93, "F 2p": 2, "the rest": 5}}, "structure": {"cell": {"a": 3.645, "b": 6.156, "c": 14.08, "alpha": 96.59, "beta": 90.4, "gamma": 98.26}, "sites": [["C", "2i", 0.0524, 0.3152, 0.2481], ["C", "2i", 0.0562, 0.0504, 0.1016], ["C", "2i", 0.1056, 0.3755, 0.3457], ["C", "2i", 0.1097, 0.1062, 0.2057], ["C", "2i", 0.1108, 0.1554, 0.9418], ["C", "2i", 0.1679, 0.2072, 0.0391], ["C", "2i", 0.2181, 0.223, 0.4002], ["C", "2i", 0.2233, 0.9572, 0.2638], ["C", "2i", 0.2793, 0.0151, 0.3615], ["H", "2i", 0.054, 0.5347, 0.3796], ["H", "2i", 0.0452, 0.5701, 0.7956], ["H", "2i", 0.3095, 0.3694, 0.0665], ["H", "2i", 0.2793, 0.7969, 0.2323], ["H", "2i", 0.375, 0.9035, 0.407], ["F", "2i", 0.2716, 0.2795, 0.4956], ["F", "2i", 0.2407, 0.3139, 0.8858]], "relaxed_in": "r²SCAN+rVV10", "starting_structure": "a measured one from the Crystallography Open Database"}, "ground_state": {"method": "r²SCAN+rVV10", "program": "our DFT code", "energy_above_hull_meV_per_atom": 233, "magnetic_order": "none"}, "notes_on_the_results": {"notes": ["What a shell has below the lowest energy that is counted, as in the 2s bands of N, O and F, is left out, so its count can be short. That limit may run through a band here, so the marks and centres of C 2p and H 1s may depend on it.", "The remaining notes are on the crystal's structure and ground state.", "Its volume ends 7% smaller than in the measured structure from which it began. The calculation leaves out thermal and zero-point expansion."]}, "run_times": {"this_property": ["Our DFT code, r²SCAN+rVV10 single point with density of states (32 atoms, 84 k-points, 540-point k-mesh for the density of states): 42 s on 16 vCPUs (AMD EPYC)."]}}